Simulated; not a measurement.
{"formula": "MgHgSeS", "space_group": "R3m", "property": "surface energy and band edges", "of": {"face": "(1 1 -2 3)", "terminations": ["Hg, with Se at 0.31 Å beneath it as cut", "S, with Mg at 0.18 Å beneath it as cut"]}, "method": {"name": "r²SCAN+rVV10 on a slab", "program": "dft"}, "notes": ["The cut breaks 3.9 Hg–Se (2.63 Å), 3.9 Mg–S (2.49 Å) and 1.9 Hg–S (2.55 Å) bonds per nm², for the two new faces together.", "The slab's two sides differ, so its energy and stress are their means, and any pair of numbers is in the order of the terminations.", "The slab is bare and stoichiometric. A learned potential (PET-OMat) chose its cut.", "The values leave out spin–orbit coupling.", "The remaining notes are on the crystal's structure and ground state.", "Without spin–orbit coupling, a narrow gap in r²SCAN+rVV10 of a compound of Sb, Te, Hg or Tl can be too wide as well as too narrow."], "caution": "Some of these results are doubtful; see the notes after them.", "values": {"mean_surface_energy_J_per_m2": null, "ionisation_energy_eV": null, "electron_affinity_eV": null}, "structure": {"cell": {"a": 4.172, "c": 20.421}, "sites": [["Mg", "3a", 0, 0, 0], ["Hg", "3a", 0, 0, 0.4888], ["Se", "3a", 0, 0, 0.8739], ["S", "3a", 0, 0, 0.3639]], "relaxed_in": "r²SCAN+rVV10", "starting_structure": "a calculated one from the Alexandria database", "slab": {"atoms": 40, "thickness_A": 19.9, "surface_cell": {"a": 7.22, "b": 7.23, "gamma": 80.4}}}, "ground_state": {"method": "r²SCAN+rVV10", "program": "dft", "energy_above_hull_meV_per_atom": 99, "magnetic_order": "none"}, "notes_on_the_results": {"notes": ["As cut, the slab has an electric field inside, from a polar cut or from charge that passes between its sides, and it wasn't relaxed. Another termination of this face needn't have one. Such a field tilts a slab's levels, and makes its energy depend on its thickness. So its figures are unreliable, and none is given as a value."], "on_the_method": {"known_error": "None applies, since it gives no value."}}, "run_times": {"this_property": ["The learned potential PET-OMat, first guess at the structure, which DFT may not use (4 atoms): 10 s on 4 vCPUs (AMD EPYC).", "The learned potential PET-OMat, screening and relaxations of candidate slabs, 5 runs (at most 128 atoms): from 28 s (1 face) to 3.0 min (12 faces) on 16 vCPUs, summing to 5.5 min.", "r²SCAN+rVV10 relaxation in a fixed cell (28 atoms, 16 k-points, cell with vacuum, 6 steps): 1.9 min on 4 vCPUs (Intel Xeon 6975P-C).", "r²SCAN+rVV10 relaxation in a fixed cell, 3 runs (cell with vacuum): from 33 s (20 atoms, 18 k-points, 9 steps) to 71 s (40 atoms, 16 k-points, 8 steps) on 16 vCPUs (AMD EPYC), summing to 2.5 min.", "r²SCAN+rVV10 single point, 9 runs: from 10 s (4 atoms, 272 k-points) to 95 s (4 atoms, 2,002 k-points) on 4 vCPUs, summing to 6.5 min.", "r²SCAN+rVV10 single point, 20 runs: from 14 s (28 atoms, 9 k-points, cell with vacuum) to 3.7 min (56 atoms, 49 k-points, cell with vacuum) on 16 vCPUs, summing to 22 min.", "r²SCAN+rVV10 single point with band energies, 2 runs (cell with vacuum): 51 s (28 atoms, 28 k-points, bands at 26 k-points) and 64 s (40 atoms, 16 k-points, bands at 20 k-points) on 16 vCPUs (AMD EPYC).", "r²SCAN+rVV10 single point with band energies (4 atoms, 196 k-points, bands at 1 k-point): 8 s on 4 vCPUs (AMD EPYC).", "HSE06 single point with band energies (4 atoms, 196 k-points, bands at 1 k-point): 23 s on 16 vCPUs (AMD EPYC).", "HSE06 single point (28 atoms, 9 k-points, cell with vacuum): 71 s on 16 vCPUs (AMD EPYC).", "Together these used 9.4 vCPU-hours.", "These runs were for 9 cuts of its faces together."]}}